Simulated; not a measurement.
{"formula": "LiUBr2Cl4", "space_group": "C2", "property": "refractive index and optical absorption", "method": {"name": "r²SCAN+rVV10 by independent particles, moved to HSE06's gap, without excitons, local fields, phonons or spin–orbit coupling", "program": "dft", "known_error": "We have no test on magnets, and in our tests on 54 other crystals with direct gaps over 1.2 eV, it missed the refractive index measured below the gap by 3% on average."}, "notes": ["In a magnet one shift for all transitions is crude, and those within an ion's own shell, which colour many such crystals, are missing. With uranium, spin–orbit coupling could lower the edge by anything from almost nothing to about 1.2 eV, and no value from this spectrum is corrected for that. If p, d or f levels of uranium form a band edge, spin–orbit coupling mixes them, which can brighten a weak or forbidden transition, though not one that parity forbids, and can shrink the spread between polarisations. r²SCAN+rVV10 misplaces the f levels of uranium, so the transitions from or to them are unreliable.", "Spin–orbit coupling, which is left out, splits a partly filled f shell, and may change the gap and this spectrum markedly.", "The onsets share the error of HSE06's gap. We have no test on such magnets, and in our tests on four magnetic dioxides of actinides HSE06 missed the measured gap by 0.3 eV on average.", "The remaining notes are on the crystal's structure and ground state.", "A partly filled 5f shell has several states in r²SCAN, and a calculation can end in one that is up to 0.1 eV per atom above the lowest, with another gap and another ranking of the magnetic orders.", "The ground state's moments on uranium are the spins alone, without the orbital moments that spin–orbit coupling brings. The real moments on uranium, and their order, may be quite different, or they may vanish.", "r²SCAN puts the filled 5f levels of uranium too high and the empty ones too low, so the real gap may be much wider than r²SCAN's, as it was by 1.5 to 2 eV in our tests of three dioxides.", "With spin–orbit coupling a gap in r²SCAN+rVV10 is usually too narrow, so it needn't be nearer the real one than the gap without.", "r²SCAN+rVV10 can choose the wrong magnetic order, or give one to a crystal that really has none."], "caution": "The crystal's structure or ground state is in some doubt; see the notes after the results.", "values": {"refractive_index_at_long_wavelengths": 1.94, "electronic_permittivity": 3.75, "refractive_index_at_589_nm": 2.02, "refractive_index_at_589_nm_by_polarisation": {"at 25° from a": 1.96, "along b": 2.04, "at 47° from c": 2.05}, "birefringence_at_long_wavelengths": 0.07, "birefringence_at_589_nm": 0.096, "abbe_number": 14, "onset_of_direct_absorption_at_1_per_μm_eV": 3.33, "onset_above_band_gap_eV": 0.39, "onset_of_direct_absorption_at_10_per_μm_eV": 3.61, "direct_absorption_at_589_nm_per_μm": 0, "efficiency_of_an_ideal_solar_cell_0.5_μm_thick_by_direct_absorption_percent": 2.5}, "structure": {"cell": {"a": 6.539, "b": 11.123, "c": 6.533, "beta": 111.3}, "sites": [["Li", "2a", 0, 0, 0], ["U", "2b", 0, 0.1687, 0.5], ["Br", "4c", 0.2499, 0.9951, 0.7589], ["Cl", "4c", 0.2475, 0.3246, 0.7474], ["Cl", "4c", 0.2321, 0.1579, 0.2627]], "relaxed_in": "r²SCAN+rVV10", "starting_structure": "a calculated one, made by putting other elements into a structure from the Materials Project or the Crystallography Open Database and relaxing it with the learned potential PET-OMat"}, "ground_state": {"method": "r²SCAN+rVV10", "program": "dft", "energy_above_hull_meV_per_atom": 12, "magnetic_order": "antiferromagnetic"}, "notes_on_the_results": {"notes": ["Every transition is moved up by 1.26 eV, which makes the least direct gap 2.95 eV, as in HSE06. That is also its band gap, to within 0.02 eV.", "The transition across r²SCAN+rVV10's least direct gap is forbidden or nearly so: its Kane energy 2|p|²/m is under 0.01 eV. No transition at that point up to 3.0 eV higher has a mean Kane energy of 1 eV.", "Direct absorption that is under 1 per μm, but can still matter in a thick piece, begins at the least direct gap of 2.95 eV.", "Some polarisation reaches 1 per μm at 3.30 eV, and at 3.53 eV all of them do, a spread of 0.23 eV. The first polarisation lies along b and the last at 32° from a, 90° apart.", "Up to 10 eV, the mean ε₂, smoothed by 0.1 eV, has peaks of 3.4 at 4.2 eV, 3.1 at 6.5 eV and 2.9 at 7.7 eV.", "Sunlight (AM1.5G) offers 2.2 mA/cm² above the band gap of 2.94 eV, of which a film 500 nm thick on a mirror, with no reflection at its front, absorbs 1.0. With only the radiative loss of a perfect absorber with that gap, a film's efficiency would be 2.5%.", "The remaining notes are on the crystal's structure and ground state.", "The crystal's relaxation moved far from the starting structure.", "The crystal's strongest bonds, judged by their lengths, formed chains before its relaxation, and now form a three-dimensional network."]}, "run_times": {"this_property": ["HSE06 single point with band energies (16 atoms, 24 k-points, bands at 3 k-points, spin-polarised): 13 min on 16 vCPUs (Intel Xeon).", "HSE06 single point with band energies (16 atoms, 24 k-points, bands at 3 k-points, spin-polarised): 4.1 min on 32 vCPUs (Intel Xeon).", "PBEsol+U single point, 2 runs (16 atoms, 9 k-points, spin-polarised): 15 to 19 s each on 4 vCPUs (Intel Xeon).", "PBEsol+U search for the lowest filling of the orbitals (16 atoms, 9 k-points, spin-polarised, light settings): 60 s on 4 vCPUs (Intel Xeon).", "r²SCAN+rVV10 single point with independent-particle optics, 2 runs (16 atoms, 96 k-points, spin-polarised): 71 s (1 k-point for the optics, 54 empty bands) and 18 min (103 empty bands, k·p interpolation between the k-points) on 16 vCPUs (Intel Xeon).", "Together these used 11 vCPU-hours."]}}